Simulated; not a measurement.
{"formula": "C16H16S2", "space_group": "P2_1/c", "property": "effective masses", "method": {"name": "r²SCAN+rVV10 without spin–orbit coupling or phonons, as the bare bands' conductivity masses, averaged over each edge's carriers at 300 K", "program": "The DFT code and BoltzTraP2 26.3.1"}, "notes": ["A carrier's mass is the harmonic mean over directions.", "The distance to the next band is the least at one k-point, among the states within 0.1 eV of the edge.", "A density-of-states mass gives the effective density of states at 300 K, and can lie under the conductivity mass where a band isn't parabolic.", "Coordinates of k are in the reciprocal axes of the conventional cell.", "The remaining notes are on the crystal's structure and ground state.", "In a crystal of molecules, the gap in r²SCAN+rVV10 was typically 35 to 45% narrower than by G₀W₀ in our tests."], "caution": "Some of these results are doubtful; see the notes after them.", "values": {"electron_mass_mₑ": 2.3, "electron_masses_by_direction_mₑ": {"along b": 1.5, "at 19° from c": 2.4, "at 19° from the normal to the bc plane": 5.5}, "electron_density_of_states_mass_mₑ": 3.7, "effective_density_of_conduction_states_at_300_K_per_cm3": 1.8e+20, "conduction_bottom_at": "near k = (0.37, 0, −0.42)", "distance_to_the_next_conduction_band_eV": 0.0, "hole_mass_mₑ": 3.4, "hole_masses_by_direction_mₑ": {"normal to the bc plane": 1.9, "along c": 4.4, "along b": 7.9}, "hole_density_of_states_mass_mₑ": 3.0, "effective_density_of_valence_states_at_300_K_per_cm3": 1.3e+20, "valence_top_at": "zone-boundary point k = (0.5, 0, 0)", "distance_to_the_next_valence_band_eV": 0.0}, "structure": {"cell": {"a": 4.993, "b": 8.509, "c": 15.73, "beta": 88.92}, "sites": [["C", "4e", 0.029, 0.1081, 0.3183], ["C", "4e", 0.0345, 0.5584, 0.027], ["C", "4e", 0.0459, 0.5896, 0.2655], ["C", "4e", 0.1125, 0.5329, 0.1159], ["C", "4e", 0.2644, 0.0046, 0.7849], ["C", "4e", 0.2788, 0.6505, 0.5559], ["C", "4e", 0.3326, 0.0608, 0.6358], ["C", "4e", 0.4067, 0.0803, 0.72], ["H", "4e", 0.0645, 0.1501, 0.1843], ["H", "4e", 0.1988, 0.1816, 0.3334], ["H", "4e", 0.2194, 0.6495, 0.6229], ["H", "4e", 0.2886, 0.5297, 0.5328], ["H", "4e", 0.3234, 0.0177, 0.8505], ["H", "4e", 0.4502, 0.1161, 0.5853], ["H", "4e", 0.4741, 0.7064, 0.547], ["H", "4e", 0.4216, 0.6532, 0.7659], ["S", "4e", 0.0289, 0.7439, 0.4914]], "relaxed_in": "r²SCAN+rVV10", "starting_structure": "a measured one from the Crystallography Open Database"}, "ground_state": {"method": "r²SCAN+rVV10", "program": "dft", "energy_above_hull_meV_per_atom": 150, "magnetic_order": "none"}, "notes_on_the_results": {"notes": ["The remaining notes are on the crystal's structure and ground state.", "Its volume ends 6% smaller than in the measured structure from which it began. The calculation leaves out thermal and zero-point expansion."], "on_the_method": {"known_error": "We have no test on crystals of molecules or on bands as narrow as its holes', whose masses depend strongly on the functional, and whose real carriers often hop as small polarons."}}, "run_times": {"this_property": ["r²SCAN+rVV10 single point with band energies, 7 runs (68 atoms, 16 k-points): from 6 s (bands at 1 k-point) to 52 s (bands at 320 k-points) on 16 vCPUs (AMD EPYC), summing to 3.4 min.", "BoltzTraP2, band interpolation and Boltzmann transport (68 atoms, 4 bands, 487 irreducible k-points): 9 s on 4 vCPUs (Intel Xeon).", "Together these used 55 vCPU-minutes."]}}